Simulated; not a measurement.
{"film": "amorphous In–Ga–Zn oxide (In:Ga:Zn = 5:1:6)", "defect": "none", "method": "Plane-wave PAW DFT in VASP 6.6.1, with the potentials In_d, Ga_d_GW, Zn, O and H, at 450 eV, in a periodic amorphous cell of about 72 metal atoms, made self-consistent at the one k-point (¼, ¼, ¼). Each run begins with a rough one in PBEsol, which in a charged cell gives a BRMIX warning, as it starts from neutral atoms. Every run is a single point at a structure that r²SCAN relaxed in our DFT code, in a cell that a learned potential had quenched. r²SCAN and LAK are meta-GGAs, and HSE06 is a screened hybrid. A shift is a core electron's binding energy, as XPS sees it, less its element's mean in the perfect cell. An initial-state shift has no hole, and is that of the depth of r²SCAN's 1s level, for the metals too. A shift with the hole comes from the cost in total energy of taking an electron from one atom's O 1s, In 3d, Ga 2p or Zn 2p shell and out of the cell, while the valence electrons relax, without spin, and the atoms and the other core electrons are held. That cost less the 1s level's depth is set against its mean over eight O, or two atoms of that metal, drawn at random from the perfect cell, and the difference is added to the initial-state shift. So a cell's drawn atoms of one element have the same mean shift in every method, and the methods' agreement on the metals is partly by construction. The crystals were relaxed in r²SCAN in VASP, and then run likewise. In, Ga and Zn count as bonded to O within 2.65, 2.35 and 2.5 Å, and to H within 2.45, 2.2 and 2.25, and H to O within 1.3.", "film's_making": "The film is modelled by 7 cubic, periodic and stoichiometric cells of 162 atoms, with no surface and no hydrogen of their own. A learned potential cooled each from a melt, at 10 K/ps from 1,900 to 700 K, at no pressure. 1 more of this film's cells was dropped for beginning to crystallise. r²SCAN relaxed the cells to zero pressure, though a cube keeps a shear stress of about 1 GPa, and aged them: it put a vacancy (neutral, and +2) or a proton at each O, or a hydride beside each metal atom, relaxed, undid that and relaxed again, and kept any form that was over 0.04 eV lower with no O–O or metal–metal bond. A wider search can still find lower ones. A sputtered or ALD film isn't made so, and its structure may differ.", "known_errors": "An initial-state shift can have the wrong sign beside a defect: in our first 450 or so defects, r²SCAN's hole added 0.4 to 1.0 eV at a hydroxyl, and took 0.3 to 1.0 eV from a metal with trapped electrons, 0.2 ± 0.1 from a hydride's metal and 0.1 ± 0.2 from an O beside a vacancy. Beside a charged defect that was alone, with no free carriers, the shifts would be roughly 0.2 eV higher for each positive charge and lower for each negative one, which can be 100% of them, and that isn't added. The few drawn atoms leave the zero of the shifts with a hole unsure by about 0.04 eV, or 8% of a shift of 0.5 eV. In five defects' cells, a cutoff of 600 eV or four k-points moved r²SCAN's shifts by at most 0.01 eV, or 2% of their mean size. Between gases, such shifts were within about 5% of those of PySCF with all electrons, though each metal had only two or three gases. No larger cell was tried, and no second code has repeated a film.", "lab_check": "Against hydroxyls' measured O 1s shifts in eight crystalline hydroxides and oxyhydroxides, r²SCAN's were 14% (0.16 eV) off on average, mostly too small, which passes our bar of 25%. LAK's and HSE06's were 12% off. In amorphous InGaZnO₄, ZnGa₂O₄ and ZnAl₂O₄, seven separations of O 1s from a metal's line, less the same in that metal's own oxide, were 92% (0.23 eV) off in r²SCAN, which misses that bar, though the sources themselves scatter by 0.1 to 0.3 eV. The shifts of metal–metal bonds in GaSe and InSe had the right sign and were 33% too small, but are too few for a test. No shift at a vacancy or a hydride was checked.", "series": "XPS shifts: perfect cells of amorphous In–Ga–Zn oxide (In:Ga:Zn = 5:1:6)", "cell": {"name": "cell 2", "atoms": "In30 Ga6 Zn36 O90", "side_Å": 12.76, "film's_density_g/cm³": 6.14}, "atoms": [{"line": "In 3d of atom 15", "neighbours": "O at 2.05, 2.07, 2.16, 2.19 and 2.22 Å; nearest metal In at 3.14 Å", "initial-state_shift_in_r²SCAN_eV": 0.15, "shift_with_the_hole_eV": {"r²SCAN": 0.13, "LAK": 0.12, "HSE06": 0.15}}, {"line": "In 3d of atom 29", "neighbours": "O at 2.11, 2.15, 2.16, 2.17, 2.25 and 2.29 Å; nearest metal Zn at 2.95 Å", "initial-state_shift_in_r²SCAN_eV": -0.08, "shift_with_the_hole_eV": {"r²SCAN": -0.06, "LAK": -0.06, "HSE06": -0.08}}, {"line": "Ga 2p of atom 31", "neighbours": "O at 1.79, 1.84, 1.85 and 1.90 Å; nearest metal Zn at 2.79 Å", "initial-state_shift_in_r²SCAN_eV": -0.17, "shift_with_the_hole_eV": {"r²SCAN": -0.14, "LAK": -0.17, "HSE06": -0.14}}, {"line": "Ga 2p of atom 34", "neighbours": "O at 1.86, 1.91, 1.94, 1.95 and 2.14 Å; nearest metal Zn at 2.89 Å", "initial-state_shift_in_r²SCAN_eV": 0.11, "shift_with_the_hole_eV": {"r²SCAN": 0.08, "LAK": 0.11, "HSE06": 0.08}}, {"line": "Zn 2p of atom 46", "neighbours": "O at 1.90, 1.90, 1.97 and 2.16 Å; nearest metal Zn at 2.99 Å", "initial-state_shift_in_r²SCAN_eV": -0.01, "shift_with_the_hole_eV": {"r²SCAN": -0.04, "LAK": -0.06, "HSE06": -0.06}}, {"line": "Zn 2p of atom 60", "neighbours": "O at 1.91, 1.98, 1.98 and 2.34 Å; nearest metal Zn at 3.05 Å", "initial-state_shift_in_r²SCAN_eV": 0.32, "shift_with_the_hole_eV": {"r²SCAN": 0.36, "LAK": 0.37, "HSE06": 0.38}}, {"line": "O 1s of atom 72", "neighbours_(and_how_many_O_each_metal_has)": "In at 2.10 Å (4 O), Zn at 2.14 Å (5 O), In at 2.16 Å (5 O), Zn at 2.24 Å (5 O)", "initial-state_shift_in_r²SCAN_eV": 0.28, "shift_with_the_hole_eV": {"r²SCAN": 0.06, "LAK": 0.06, "HSE06": 0.08}}, {"line": "O 1s of atom 90", "neighbours_(and_how_many_O_each_metal_has)": "Zn at 1.99 Å (4 O), In at 2.12 Å (5 O), In at 2.16 Å (5 O)", "initial-state_shift_in_r²SCAN_eV": -0.34, "shift_with_the_hole_eV": {"r²SCAN": -0.5, "LAK": -0.5, "HSE06": -0.49}}, {"line": "O 1s of atom 97", "neighbours_(and_how_many_O_each_metal_has)": "In at 2.07 Å (5 O), In at 2.16 Å (6 O), In at 2.20 Å (6 O)", "initial-state_shift_in_r²SCAN_eV": -0.23, "shift_with_the_hole_eV": {"r²SCAN": -0.34, "LAK": -0.32, "HSE06": -0.33}}, {"line": "O 1s of atom 99", "neighbours_(and_how_many_O_each_metal_has)": "Ga at 1.87 Å (4 O), Zn at 2.06 Å (4 O), In at 2.16 Å (6 O), In at 2.26 Å (5 O)", "initial-state_shift_in_r²SCAN_eV": -0.15, "shift_with_the_hole_eV": {"r²SCAN": 0.03, "LAK": 0.03, "HSE06": 0.03}}, {"line": "O 1s of atom 113", "neighbours_(and_how_many_O_each_metal_has)": "Zn at 1.92 Å (4 O), Zn at 1.99 Å (4 O), Zn at 2.13 Å (5 O), In at 2.18 Å (6 O)", "initial-state_shift_in_r²SCAN_eV": 0.11, "shift_with_the_hole_eV": {"r²SCAN": 0.09, "LAK": 0.09, "HSE06": 0.08}}, {"line": "O 1s of atom 118", "neighbours_(and_how_many_O_each_metal_has)": "Ga at 1.83 Å (4 O), In at 2.07 Å (5 O), In at 2.19 Å (6 O)", "initial-state_shift_in_r²SCAN_eV": -0.26, "shift_with_the_hole_eV": {"r²SCAN": -0.07, "LAK": -0.04, "HSE06": -0.06}}, {"line": "O 1s of atom 121", "neighbours_(and_how_many_O_each_metal_has)": "Ga at 1.88 Å (4 O), Zn at 2.02 Å (4 O), In at 2.15 Å (6 O), Zn at 2.19 Å (5 O)", "initial-state_shift_in_r²SCAN_eV": 0.07, "shift_with_the_hole_eV": {"r²SCAN": 0.21, "LAK": 0.21, "HSE06": 0.21}}, {"line": "O 1s of atom 143", "neighbours_(and_how_many_O_each_metal_has)": "Zn at 1.91 Å (4 O), In at 2.06 Å (5 O), In at 2.20 Å (6 O), Zn at 2.26 Å (5 O)", "initial-state_shift_in_r²SCAN_eV": -0.26, "shift_with_the_hole_eV": {"r²SCAN": -0.27, "LAK": -0.31, "HSE06": -0.29}}], "initial-state_shifts_of_all_its_atoms_in_r²SCAN_eV": {"In": {"atoms": 30, "standard_deviation": 0.32, "least": -0.62, "most": 0.9, "mean_by_neighbours,_where_three_or_more_have_them": {"the 14 with 5 O": 0.19, "the 13 with 6 O": -0.24}}, "Ga": {"atoms": 6, "standard_deviation": 0.16, "least": -0.17, "most": 0.29, "mean_by_neighbours,_where_three_or_more_have_them": {"the 5 with 4 O": -0.02}}, "Zn": {"atoms": 36, "standard_deviation": 0.26, "least": -0.67, "most": 0.37, "mean_by_neighbours,_where_three_or_more_have_them": {"the 29 with 4 O": 0.01, "the 7 with 5 O": -0.05}}, "O": {"atoms": 90, "standard_deviation": 0.32, "least": -0.7, "most": 0.75, "mean_by_neighbours,_where_three_or_more_have_them": {"the 3 with GaZn2": -0.31, "the 5 with In2GaZn": 0.25, "the 5 with In2Zn": -0.39, "the 20 with In2Zn2": 0.03, "the 5 with In3": -0.33, "the 11 with In3Zn": 0.16, "the 5 with In4": 0.23, "the 8 with InGaZn2": 0.13, "the 15 with InZn3": 0.03, "the 4 with Zn4": -0.08}}}, "mean_binding_energy_of_O_1s_less_a_metal_line's,_less_the_same_in_its_crystalline_oxide_eV": {"In 3d, against In₂O₃": {"r²SCAN": -0.05, "LAK": -0.07, "HSE06": -0.09}, "Ga 2p, against β-Ga₂O₃": {"r²SCAN": -0.27, "LAK": -0.24, "HSE06": -0.26}, "Zn 2p, against ZnO": {"r²SCAN": -0.49, "LAK": -0.48, "HSE06": -0.48}}, "mean_seconds_for_one_hole_on_16_vCPUs,_with_the_last_two_starting_from_r²SCAN's_orbitals": {"the start in PBEsol": 222, "r²SCAN": 375, "LAK": 443, "HSE06": 2510}, "run_times": ["r²SCAN ground state, with core levels and field gradients, in VASP (162 atoms): 599 s on 16 vCPUs (AMD EPYC).", "single points with a core hole in r²SCAN, then LAK, then HSE06, in VASP, 14 runs (162 atoms): 3,181 to 4,621 s each on 16 vCPUs (AMD EPYC, Intel Xeon).", "LAK ground state, with core levels and field gradients, in VASP (162 atoms): 936 s on 16 vCPUs (AMD EPYC).", "HSE06 ground state, with core levels and field gradients, in VASP (162 atoms): 3,767 s on 16 vCPUs (AMD EPYC)."]}